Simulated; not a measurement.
{"formula": "Cs2Cu2PuO6", "space_group": "C2/m", "property": "Bader charges", "method": {"name": "r²SCAN+U (U = 3 eV on Cu), with Bader's analysis of the density", "program": "our DFT code", "known_error": "In our tests on over 100 crystals, our DFT code's and VASP's mean charges of an element differed by 0.01 e in the median, and by about 0.3 e at most, in perchlorates, where our DFT code's match a calculation with all the electrons."}, "notes": ["A Bader charge is not an oxidation state: in a salt it's usually smaller, and in an alloy it also counts how the atoms share the space.", "Our own script averages the atoms' charges, and gives any maximum of the density on a bond between two like atoms of a non-metal or metalloid to those atoms.", "Electrons between the atoms, as in an electride, count as an atom's unless the density has a maximum there.", "The values leave out spin–orbit coupling.", "The remaining notes are on the crystal's structure and ground state.", "A partly filled 5f shell has several states in r²SCAN, and a calculation can end in one that is up to 0.1 eV per atom above the lowest, with another gap and another ranking of the magnetic orders.", "r²SCAN puts the filled 5f levels of plutonium too high and the empty ones too low, which can close a gap, and then makes its magnetic order unreliable.", "r²SCAN+U can choose the wrong magnetic order, or give one to a crystal that really has none.", "With a U, an order of the d orbitals can distort a crystal far more than it really does."], "caution": "The crystal's structure or ground state is in some doubt; see the notes after the results.", "structure": {"cell": {"a": 10.252, "b": 6.153, "c": 7.039, "beta": 117.55}, "sites": [["Cs", "4i", 0.2136, 0, 0.6403], ["Cu", "4i", 0.4037, 0, 0.1846], ["Pu", "2a", 0, 0, 0], ["O", "4i", 0.2198, 0, 0.1837], ["O", "8j", 0.014, 0.2276, 0.8006]], "relaxed_in": "r²SCAN+U (U = 3 eV on Cu)", "starting_structure": "a calculated one from the Alexandria database"}, "values": {"mean_charges_e": {"Cs": 0.86, "Cu": 0.95, "Pu": 2.71, "O": -1.05}, "mean_basin_volumes_Å3": {"Cs": 31.9, "Cu": 15.0, "Pu": 13.3, "O": 15.0}}, "ground_state": {"method": "r²SCAN+U", "program": "our DFT code", "energy_above_hull_meV_per_atom": 135, "magnetic_order": "ferrimagnetic", "kind_of_order_is_decided_in_this_method": false}, "notes_on_the_results": {"notes": ["The remaining notes are on the crystal's structure and ground state.", "The crystal's relaxation began in space group R-3m with 11 atoms in the primitive cell, and didn't keep that symmetry.", "The ground state's moments on plutonium are the spins alone, without the orbital moments that spin–orbit coupling brings. The real moments on plutonium, and their order, may be quite different, or they may vanish.", "The crystal comes out as a metal with its U, which suits insulators: a U favours moments, and an order of charges or orbitals that would open a gap can be missed."]}, "run_times": {"this_property": ["Our DFT code, r²SCAN+U single point with Bader charges (11 atoms, 480 k-points, spin-polarised): 80 s on 16 vCPUs (Intel Xeon)."]}}